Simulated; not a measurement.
{"formula": "C12H8Cu2N4S3", "space_group": "P2/c", "property": "refractive index and optical absorption", "method": {"name": "r²SCAN+rVV10 by independent particles, moved to HSE06's gap, without excitons, local fields, phonons or spin–orbit coupling", "program": "dft", "known_error": "In our tests on 54 crystals with direct gaps over 1.2 eV, it missed the refractive index measured below the gap by 3% on average, while Abbe numbers were about a quarter too high, and absorption near the edge was often only half the measured."}, "notes": ["Local fields would lower the index and the absorption most for light polarised perpendicular to its layers. In our tests on four layered semiconductors, that index less the one within the layers was 0.2 to 0.6 too high, so a large birefringence may be half the real one, and a small one many times too small or of the wrong sign.", "The onsets share the error of HSE06's gap. In our tests on 80 compounds of Cu or Ag, HSE06 missed the measured gap by 0.35 eV on average, and was usually too narrow.", "Coordinates of k are in the reciprocal axes of the conventional cell.", "The remaining notes are on the crystal's structure and ground state.", "r²SCAN+rVV10 puts Cu's and Ag's filled d levels too high, so such a compound's gap is typically 0.6 to 1.1 eV too narrow, and can close."], "structure": {"cell": {"a": 8.961, "b": 5.658, "c": 14.464, "beta": 105.74}, "sites": [["Cu", "4g", 0.3716, 0.106, 0.0117], ["C", "4g", 0.0432, 0.1271, 0.653], ["C", "4g", 0.1043, 0.3404, 0.6955], ["C", "4g", 0.1296, 0.0052, 0.1061], ["C", "4g", 0.25, 0.4105, 0.6882], ["C", "4g", 0.3272, 0.2672, 0.6389], ["C", "4g", 0.3382, 0.4064, 0.4236], ["N", "4g", 0.2693, 0.0622, 0.5976], ["N", "4g", 0.3209, 0.4066, 0.954], ["H", "4g", 0.0702, 0.0649, 0.845], ["H", "4g", 0.0852, 0.1712, 0.072], ["H", "4g", 0.3029, 0.426, 0.2201], ["H", "4g", 0.4402, 0.3176, 0.6314], ["S", "2e", 0, 0.4669, 0.25], ["S", "4g", 0.3678, 0.1445, 0.3826]], "relaxed_in": "r²SCAN+rVV10", "starting_structure": "a measured one from the Crystallography Open Database"}, "values": {"refractive_index_at_long_wavelengths": 1.99, "electronic_permittivity": 3.96, "refractive_index_at_589_nm": 2.1, "refractive_index_at_589_nm_by_polarisation": {"at 44° from c": 1.8, "at 29° from a": 2.2, "along b": 2.26}, "birefringence_at_long_wavelengths": 0.396, "birefringence_at_589_nm": 0.455, "abbe_number": null, "onset_of_direct_absorption_at_1_per_μm_eV": 2.79, "onset_above_band_gap_eV": 0.32, "onset_of_direct_absorption_at_10_per_μm_eV": 3.8, "direct_absorption_at_589_nm_per_μm": 0, "efficiency_of_an_ideal_solar_cell_0.5_μm_thick_by_direct_absorption_percent": 9.3}, "ground_state": {"method": "r²SCAN+rVV10", "program": "dft", "energy_above_hull_meV_per_atom": 256, "magnetic_order": "none"}, "notes_on_the_results": {"notes": ["Every transition is moved up by 1.04 eV, which makes the least direct gap 2.47 eV, as in HSE06. That is also its band gap.", "The transition across r²SCAN+rVV10's least direct gap, at the zone-boundary point k = (0, 0.5, 0), is weak: its Kane energy 2|p|²/m is 0.02 eV, as a mean over polarisations. That is summed over the 2 transitions within about 0.03 eV of the lowest. The first transition at that point whose mean Kane energy is 1 eV or more lies 1.43 eV higher.", "Direct absorption that is under 1 per μm, but can still matter in a thick piece, begins at the least direct gap of 2.47 eV.", "Some polarisation reaches 1 per μm at 2.50 eV, and at 3.00 eV all of them do, a spread of 0.49 eV. The first polarisation lies at 28° from a and the last along b, 90° apart. In between, the strongest absorption falls back to 0.98 per μm, at 2.61 eV.", "Up to 9 eV, the mean ε₂, smoothed by 0.1 eV, has 5 peaks, of which the lowest in energy and the most prominent are 2.7 at 3.9 eV, 4.4 at 5.0 eV, 3.7 at 6.5 eV and 3.4 at 7.8 eV.", "The mean index rises by 0.1164 from 656 to 486 nm, for an Abbe number of 9.4, which doesn't count, since the crystal absorbs at or near those wavelengths.", "Sunlight (AM1.5G) offers 6.6 mA/cm² above the band gap of 2.47 eV, of which a film 500 nm thick on a mirror, with no reflection at its front, absorbs 4.7. With only the radiative loss of a perfect absorber with that gap, a film's efficiency would be 9.3%.", "The remaining notes are on the crystal's structure and ground state.", "Its volume ends 7% smaller than in the measured structure from which it began. The calculation leaves out thermal and zero-point expansion."]}, "run_times": {"this_property": ["HSE06 single point with band energies (58 atoms, 18 k-points, bands at 6 k-points): 44 s on 32 vCPUs (AMD EPYC).", "r²SCAN+rVV10 single point with independent-particle optics (58 atoms, 32 k-points, 16-point k-mesh for the optics, 290 bands, k·p interpolation between the k-points): 62 s on 16 vCPUs (AMD EPYC).", "r²SCAN+rVV10 single point with independent-particle optics (58 atoms, 32 k-points, 1 k-point for the optics, 72 empty bands): 43 s on 16 vCPUs (AMD EPYC).", "Together these used 51 vCPU-minutes."]}}